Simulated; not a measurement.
{"formula": "BaPtCl6", "space_group": "C2/c", "property": "electric field gradients and quadrupole couplings", "method": {"name": "r²SCAN+rVV10", "program": "dft", "known_error": "In our tests on 74 crystals, 83 quadrupole couplings of various elements lay typically 10% from the measured ones, and within 25% four times in five, though small ones can be far off."}, "notes": ["The gradients are for atoms at rest. Vzz is the tensor's principal value of largest size. A coupling is the size of eQVzz/h, for the isotope's tabulated quadrupole moment Q (Stone, IAEA, INDC(NDS)-0833, 2021). A site's number counts its element's sites in the structure's order.", "Spin–orbit coupling is left out, which can move the gradients at and beside Pt. In our tests it moved some heavy elements' by next to nothing, and Bi's in Bi₂Se₃ by over half.", "The remaining notes are on the crystal's structure and ground state.", "In our tests on compounds of Rh, Ir, Pd, Pt or Au with oxygen or a halogen, the gap in r²SCAN+rVV10 was typically 30 to 50% narrower than HSE06's, which may itself be too wide."], "values": {"sites": {"Ba": {"Vzz_1e21_V_per_m2": -2.93, "asymmetry": 0.38, "isotope": "137Ba", "quadrupole_coupling_size_MHz": 16.7, "highest_NQR_line_MHz": 8.57}, "Pt": {"Vzz_1e21_V_per_m2": null}, "Cl1": {"Vzz_1e21_V_per_m2": 27.6, "asymmetry": 0.09, "Vzz_axis": "towards a neighbouring Pt", "isotope": "35Cl", "quadrupole_coupling_size_MHz": 54.4, "highest_NQR_line_MHz": 27.2}, "Cl2": {"Vzz_1e21_V_per_m2": 25.3, "asymmetry": 0.12, "Vzz_axis": "towards a neighbouring Pt", "isotope": "35Cl", "quadrupole_coupling_size_MHz": 50.1, "highest_NQR_line_MHz": 25.1}, "Cl3": {"Vzz_1e21_V_per_m2": 26.0, "asymmetry": 0.29, "Vzz_axis": "towards a neighbouring Pt", "isotope": "35Cl", "quadrupole_coupling_size_MHz": 51.4, "highest_NQR_line_MHz": 26.1}}}, "structure": {"cell": {"a": 9.588, "b": 8.689, "c": 10.304, "beta": 91.22}, "sites": [["Ba", "4e", 0, 0.5278, 0.25], ["Pt", "4c", 0.25, 0.25, 0], ["Cl", "8f", 0.0179, 0.1943, 0.9463], ["Cl", "8f", 0.1977, 0.4883, 0.5032], ["Cl", "8f", 0.2023, 0.2273, 0.2206]], "relaxed_in": "r²SCAN+rVV10", "starting_structure": "a guess, made by putting other elements into another crystal's structure, and relaxing or resizing it with learned potentials"}, "ground_state": {"method": "r²SCAN+rVV10", "program": "dft", "energy_above_hull_meV_per_atom": 0, "magnetic_order": "none"}, "notes_on_the_results": {"notes": ["In 10²¹ V/m², Vzz comes out as −5.56 (asymmetry 0.09) at Pt. That isn't given as a value, since it's what is left of large parts that cancel, on which our codes have disagreed.", "By Löwdin's projections, Cl1's p orbital along the axis of Vzz holds 1.50 electrons, and the two across it 1.93 each on average; Cl2's p orbital along the axis of Vzz holds 1.52 electrons, and the two across it 1.90 each on average; Cl3's p orbital along the axis of Vzz holds 1.51 electrons, and the two across it 1.92 each on average. These counts move charge from anions to cations, so they compare only between sites with like neighbours, and to about 0.03 electron. In our tests such counts followed large changes of a gradient, but not always those of about 10%.", "The remaining notes are on the crystal's structure and ground state.", "An estimate puts this formula's other structure higher. It rests on a stored DFT result in the DFT code's r²SCAN+D3, shifted by a fit to the scale of the DFT code's r²SCAN+rVV10. Only the shift depends on a structure that a learned potential relaxed."]}, "run_times": {"this_property": ["r²SCAN+rVV10 single point with electric field gradients (16 atoms, 96 k-points): 15 s on 16 vCPUs (Intel Xeon).", "r²SCAN+rVV10 single point (16 atoms, 96 k-points): 21 s on 16 vCPUs (Intel Xeon).", "Together these used 9.6 vCPU-minutes."]}}